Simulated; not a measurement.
{"formula": "MnV5(PO4)6", "space_group": "P1", "property": "band gap", "method": {"name": "HSE06, without phonons or spin–orbit coupling", "program": "dft", "known_error": "In our tests on 44 magnetic insulators of 3d metals, HSE06 missed the measured gap, mostly an edge of absorption, by 0.7 eV on average, and was usually too wide."}, "notes": ["The least direct gap is taken within one spin.", "HSE06 can hold up moments and open a false gap in a compound that is really a metal, as many with one d electron or a mixed valence are.", "Coordinates of k are in the reciprocal axes of the conventional cell.", "The remaining notes are on the crystal's structure and ground state.", "r²SCAN+U can choose the wrong magnetic order, or give one to a crystal that really has none.", "With a U, an order of the d orbitals can distort a crystal far more than it really does."], "caution": "The crystal's structure or ground state is in some doubt; see the notes after the results.", "values": {"band_gap_eV": 0.8, "gap_type": "indirect, but nearly direct", "valence_top_at": "zone-boundary point k = (0.5, 0, 0)", "conduction_bottom_at": "zone-boundary point k = (0, 0, 0.5)", "least_direct_gap_eV": 0.82, "least_direct_gap_at": "zone-boundary point k = (0.5, 0, 0)", "sizes_of_the_largest_moments_within_atomic_spheres_μB": {"Mn": 4.1, "V": 1.75}}, "structure": {"cell": {"a": 8.341, "b": 8.349, "c": 8.448, "alpha": 61.4, "beta": 61.53, "gamma": 61.85}, "sites": [["Mn", "1a", 0, 0, 0], ["V", "1a", 0.208, 0.207, 0.2075], ["V", "1a", 0.3523, 0.3547, 0.3525], ["V", "1a", 0.4996, 0.4989, 0.4961], ["V", "1a", 0.7095, 0.7117, 0.7105], ["V", "1a", 0.8539, 0.8537, 0.8515], ["P", "1a", 0.103, 0.4026, 0.8012], ["P", "1a", 0.3086, 0.8978, 0.5976], ["P", "1a", 0.4033, 0.803, 0.1017], ["P", "1a", 0.5991, 0.3077, 0.8949], ["P", "1a", 0.8006, 0.1027, 0.4004], ["P", "1a", 0.8996, 0.6, 0.3063], ["O", "1a", 0.0347, 0.2568, 0.8194], ["O", "1a", 0.1015, 0.441, 0.287], ["O", "1a", 0.109, 0.8971, 0.7487], ["O", "1a", 0.1692, 0.3503, 0.9639], ["O", "1a", 0.2581, 0.823, 0.0333], ["O", "1a", 0.2638, 0.4307, 0.6013], ["O", "1a", 0.2891, 0.1008, 0.4416], ["O", "1a", 0.3496, 0.9657, 0.1708], ["O", "1a", 0.3678, 0.7433, 0.5137], ["O", "1a", 0.4283, 0.6021, 0.2623], ["O", "1a", 0.4419, 0.2872, 0.0953], ["O", "1a", 0.4614, 0.8603, 0.6697], ["O", "1a", 0.5174, 0.3661, 0.7398], ["O", "1a", 0.6001, 0.2626, 0.4282], ["O", "1a", 0.6064, 0.7957, 0.9477], ["O", "1a", 0.6692, 0.4628, 0.86], ["O", "1a", 0.7428, 0.5152, 0.3633], ["O", "1a", 0.7505, 0.108, 0.8978], ["O", "1a", 0.7926, 0.9458, 0.6007], ["O", "1a", 0.8214, 0.0371, 0.2542], ["O", "1a", 0.8614, 0.6664, 0.461], ["O", "1a", 0.9013, 0.7508, 0.1087], ["O", "1a", 0.9475, 0.6058, 0.7909], ["O", "1a", 0.9646, 0.1717, 0.35]], "relaxed_in": "r²SCAN+U (U = 1.7 eV on Mn and 1 eV on V)", "starting_structure": "a calculated one from the Alexandria database"}, "ground_state": {"method": "r²SCAN+U", "program": "dft", "energy_above_hull_meV_per_atom": 65, "band_gap_eV": 0.18, "magnetic_order": "ferrimagnetic", "kind_of_order_is_decided_in_this_method": false}, "notes_on_the_results": {"notes": ["Both edges belong to the majority spin.", "The remaining notes are on the crystal's structure and ground state.", "The crystal's relaxation began in space group R3 with 36 atoms in the primitive cell, and didn't keep that symmetry.", "The magnetic order is undecided, since the lowest states are too close to rank with confidence."]}, "run_times": {"this_property": ["HSE06 single point with band energies, 3 runs (36 atoms, 3×3×3 k-mesh, spin-polarised): from 2.7 min to 3.2 min (both of those: bands at 10 k-points) on 32 vCPUs (AMD EPYC), summing to 9.1 min.", "PBEsol+U single point, 2 runs (36 atoms, 8 k-points, spin-polarised): 39 to 52 s each on 4 vCPUs (AMD EPYC).", "PBEsol+U search for the lowest filling of the orbitals (36 atoms, 8 k-points, spin-polarised, light settings): 4.8 min on 4 vCPUs (AMD EPYC).", "Together these used 5.2 vCPU-hours."]}}